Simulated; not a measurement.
{"formula": "Mn2ScO5", "space_group": "Pbam", "property": "a calculation that gave no result", "of": {"calculation": "magnetocrystalline anisotropy", "settings": {"functional": "r2SCAN", "self-consistent": false}}, "method": {"name": "magnetocrystalline anisotropy, for the crystal as relaxed in r²SCAN+U (U = 1.7 eV on Mn)", "program": "dft"}, "notes": ["The remaining notes are on the crystal's structure and ground state.", "In our tests on oxides, the gap in r²SCAN with a U missed measured ones by 0.5 eV on average, and was about as often too wide as too narrow.", "r²SCAN+U can choose the wrong magnetic order, or give one to a crystal that really has none."], "caution": "The crystal's structure or ground state is in some doubt; see the notes after the results.", "structure": {"cell": {"a": 7.17, "b": 8.123, "c": 5.606}, "sites": [["Mn", "4e", 0, 0, 0.2471], ["Mn", "4g", 0.0916, 0.3443, 0], ["Sc", "4h", 0.1459, 0.6604, 0.5], ["O", "4f", 0, 0.5, 0.2385], ["O", "4g", 0.1381, 0.9094, 0], ["O", "4h", 0.1585, 0.9273, 0.5], ["O", "8i", 0.1332, 0.1987, 0.2601]], "relaxed_in": "r²SCAN+U (U = 1.7 eV on Mn)", "starting_structure": "a calculated one from the Materials Project"}, "ground_state": {"method": "r²SCAN+U", "program": "dft", "energy_above_hull_meV_per_atom": 8, "magnetic_order": "antiferromagnetic"}, "notes_on_the_results": {"notes": ["The anisotropy is not settled, since the spins' response to spin–orbit coupling comes out unstable. An unstable response may be the method's fault, or the calculated collinear order may be no minimum.", "The remaining notes are on the crystal's structure and ground state.", "Learned potentials relaxed some other structures of this formula and put them higher, and DFT didn't calculate them, so one may still be lower."]}, "run_times": {"this_calculation": ["r²SCAN single point with force-theorem magnetic anisotropy, stopped by an error, 3 runs (32 atoms, 36 k-points, spin-polarised): 54 s to 2.4 min each on 16 vCPUs (AMD EPYC), summing to 4.4 min."]}}